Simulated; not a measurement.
{"formula": "ICl5", "space_group": "Pm", "property": "band gap", "method": {"name": "HSE06, without phonons or spin–orbit coupling, but for the values that name the coupling", "program": "dft", "known_error": "In our tests HSE06 closed several narrow gaps, of up to 0.3 eV, and an optical one of 0.75 eV. A zero can also be false where the real crystal has a lower symmetry."}, "notes": ["The calculation keeps the crystal's symmetry, so it could miss a gap that needs orbitals or charges to order, or atoms to pair."], "caution": "The crystal's structure or ground state is in some doubt; see the notes after the results.", "values": {"band_gap_eV": 0.0, "band_gap_with_spin_orbit_eV": 0.0}, "structure": {"cell": {"a": 4.783, "b": 5.113, "c": 7.735, "beta": 93.54}, "sites": [["I", "1a", 0, 0, 0], ["Cl", "1a", 0.3624, 0, 0.2399], ["Cl", "1a", 0.6213, 0, 0.7709], ["Cl", "1b", 0.1588, 0.5, 0.5831], ["Cl", "1b", 0.7664, 0.5, 0.4785], ["Cl", "1b", 0.9209, 0.5, 0.0445]], "relaxed_in": "r²SCAN+rVV10", "starting_structure": "a calculated one from the Alexandria database"}, "ground_state": {"method": "r²SCAN+rVV10", "program": "dft", "energy_above_hull_meV_per_atom": 102, "band_gap_eV": 0.0, "band_gap_with_spin_orbit_eV": 0.0, "magnetic_order": "none"}, "notes_on_the_results": {"notes": ["The valence and conduction bands overlap, by at least 0.14 eV.", "When HSE06 is made self-consistent with spin–orbit coupling, any gap is still under 0.05 eV.", "The remaining notes are on the crystal's structure and ground state.", "In our runs, under 1% of the halogen-rich crystals that began from a measured structure were metals without moments. So the real crystal may distort, split its valences or take moments, and have a gap, though HSE06 seldom opened one in such a metal's own structure."]}, "run_times": {"this_property": ["HSE06 single point with band energies (6 atoms, 90 k-points, bands at 11 k-points): 26 s on 16 vCPUs (Intel Xeon).", "HSE06+SOC single point with band energies, 3 runs (6 atoms, 90 k-points): from 2.4 min (bands at 10 k-points) to 4.7 min (bands at 2 k-points) on 16 vCPUs (Intel Xeon), summing to 11 min.", "Together these used 3.0 vCPU-hours."]}}